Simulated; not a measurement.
{"formula": "Cs2AuVS4", "space_group": "Fddd", "property": "orbital make-up of the electronic states", "method": {"name": "r²SCAN+rVV10, with Löwdin's projections of the states", "program": "our DFT code", "known_error": "In our tests on 61 crystals, our DFT code and VASP agreed within 0.05 eV on a centre and 1 point on a share nine times in ten, but another choice of orbitals often changes a share by 10 to 60% of itself, and typically moves a centre by 0.1 eV, or by 0.3 for an early metal's d and 0.7 for a metal's p."}, "notes": ["Our DFT code projects the states on free atoms' orbitals, made orthogonal by Löwdin's method, and our own script averages over energy, so counts and shares are approximate.", "A shell's centre is the mean energy of the middle 80% of its filled states, over all its element's atoms, and its marks are the means around their 10% and 90% points. Its count includes its share of the bonds, so a formally empty shell has one too.", "Energies are from the valence-band top, and states are counted down to −12 eV, or −17 for Cs 5p, V 3d and S 3p. A shell may have gaps between its marks, so its centre is a mean and needn't be a level. Weight in a distant band can pull a mark far out, and the centre too.", "The shares of the highest filled and the lowest empty state are means over any states that are degenerate with them. Those within 0.3 eV can differ, since a flatter band nearby can outweigh that state.", "The rest of the states lies in shells that aren't named, such as most elements' outer s, or in no orbital, as between the atoms. Most metals' empty p shells aren't projected on, so their neighbours' counts and shares take in part of that weight.", "The empty d shell of Cs isn't projected on, so the other atoms' shares take in part of that weight.", "These states are calculated without spin–orbit coupling, which would split Au 5d and Cs 5p.", "The remaining notes are on the crystal's structure and ground state.", "The gap in r²SCAN+rVV10 is typically 20 to 30% too narrow, by our tests."], "structure": {"origin_choice": 2, "cell": {"a": 5.672, "b": 13.945, "c": 23.712}, "sites": [["Cs", "16g", 0.125, 0.125, 0.3016], ["Au", "8a", 0.125, 0.125, 0.125], ["V", "8b", 0.125, 0.125, 0.625], ["S", "32h", 0.0842, 0.2812, 0.821]], "relaxed_in": "r²SCAN+rVV10", "starting_structure": "a calculated one from the Alexandria database"}, "values": {"filled_shells": {"Cs 5p": {"electrons_per_atom": 6.0, "centre_eV": -8.35, "lower_mark_eV": -8.6, "upper_mark_eV": -8.0}, "Au 5d": {"electrons_per_atom": 9.4, "centre_eV": -4.03, "lower_mark_eV": -5.2, "upper_mark_eV": -1.3}, "V 3d": {"electrons_per_atom": 3.8, "centre_eV": -2.87, "lower_mark_eV": null, "upper_mark_eV": -1.6}, "S 3p": {"electrons_per_atom": 4.7, "centre_eV": -2.69, "lower_mark_eV": -4.9, "upper_mark_eV": -0.6}}, "shares_within_0.3_eV_of_the_valence_band_top_percent": {"S 3p": 75, "Au 5d": 18, "V 3d": 4, "the rest": 3}, "shares_within_0.3_eV_of_the_conduction_band_bottom_percent": {"V 3d": 65, "S 3p": 26, "Au 5d": 2, "the rest": 7}, "shares_of_the_highest_filled_state_percent": {"S 3p": 77, "Au 5d": 17, "V 3d": 4, "the rest": 3}, "shares_of_the_lowest_empty_state_percent": {"V 3d": 67, "S 3p": 20, "Au 5d": 2, "the rest": 12}}, "ground_state": {"method": "r²SCAN+rVV10", "program": "our DFT code", "energy_above_hull_meV_per_atom": 16, "magnetic_order": "none"}, "notes_on_the_results": {"notes": ["Part of V 3d lies far down, among the s bands, which pull its lower mark down to −6.7 eV, so that isn't given as a value.", "The highest energy at which Cs 5p holds most of the states is −8.11 eV, and the next band begins 2.20 eV above that."]}, "run_times": {"this_property": ["Our DFT code, r²SCAN+rVV10 single point with density of states (16 atoms, 5×5×5 k-mesh, 11×11×11 k-mesh for the density of states): 42 s on 16 vCPUs (AMD EPYC)."]}}